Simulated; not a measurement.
{"formula": "Ba6Te2Se3S", "space_group": "C2/m", "property": "band gap", "method": {"name": "HSE06, without phonons or spin–orbit coupling, but for the values that name the coupling", "program": "dft", "known_error": "In our tests on 150 semiconductors to which it gave 1 to 4 eV, HSE06 missed the measured gap by 0.3 eV on average, and was up to about 1 eV too narrow in ionic ones."}, "notes": ["The change that spin–orbit coupling makes to the gap is from HSE06 made self-consistent with it.", "In our tests on 16 gaps under 4 eV, HSE06 with the coupling was 0.2 eV narrower than measured on average, and it can be 1 eV narrower in an ionic crystal.", "Coordinates of k are in the reciprocal axes of the conventional cell."], "structure": {"cell": {"a": 20.69, "b": 4.741, "c": 9.51, "beta": 103.29}, "sites": [["Ba", "4i", 0.1621, 0, 0.0928], ["Ba", "4i", 0.1635, 0, 0.5714], ["Ba", "4i", 0.4968, 0, 0.7406], ["Te", "4i", 0.3336, 0, 0.1673], ["Se", "2a", 0, 0, 0], ["Se", "4i", 0.3327, 0, 0.6639], ["S", "2c", 0, 0, 0.5]], "relaxed_in": "r²SCAN+rVV10", "starting_structure": "a calculated one from the Alexandria database"}, "values": {"band_gap_eV": 2.45, "gap_type": "indirect", "valence_top_at": "Γ", "conduction_bottom_at": "zone-boundary point k = (1, 0, 0)", "least_direct_gap_eV": 2.53, "least_direct_gap_at": "zone-boundary point k = (1, 0, 0)", "band_gap_with_spin_orbit_eV": 2.25, "least_direct_gap_with_spin_orbit_eV": 2.34}, "ground_state": {"method": "r²SCAN+rVV10", "program": "dft", "energy_above_hull_meV_per_atom": 27, "band_gap_eV": 2.01, "band_gap_with_spin_orbit_eV": 1.82, "magnetic_order": "none"}, "run_times": {"this_property": ["HSE06 single point with band energies, 2 runs (12 atoms): 12 s (10 k-points, bands at 1 k-point) and 38 s (30 k-points, bands at 4 k-points) on 16 vCPUs (AMD EPYC).", "HSE06+SOC single point with band energies (12 atoms, 10 k-points, bands at 1 k-point): 49 s on 32 vCPUs (AMD EPYC).", "Together these used 39 vCPU-minutes."]}}